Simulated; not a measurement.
{"formula": "PuIrIn5", "space_group": "P4/mmm", "property": "magnetic ground state among collinear orders", "method": {"name": "r²SCAN", "program": "dft", "known_error": "On compounds of Ce, Yb and the actinides in our tests, it told rightly whether a magnet has a net moment or is an antiferromagnet in 29 of 41, and gave moments to 30 of 43 that have no magnetic order."}, "notes": ["The moments are spins alone, and a site's is that within a sphere whose radius is about 0.4 of its atom's shortest bond.", "The values with spin–orbit coupling rest on a further run, with no atom moved and the spins started along c. All the others leave it out. A small change in an actinide's spin doesn't show that the coupling matters little.", "A partly filled 5f shell has several states in r²SCAN, and a calculation can end in one that is up to 0.1 eV per atom above the lowest, with another gap and another ranking of the magnetic orders. In our tests, r²SCAN's volumes for metals with moments on plutonium ran from 6% too small to 10% too large.", "The moments on plutonium are the spins alone, without the orbital moment, which opposes the spin and is usually as large or larger. The real moments on plutonium, and their order, may be quite different, and in many such metals they vanish. With five 5f electrons plutonium's real moment is about 1 μB at most, and with six it is zero, so a larger spin here doesn't mean a larger real moment.", "The fillings of the 5f orbitals in these states weren't compared, so some of the difference between them may not be a coupling of the spins.", "DFT can miss strong correlation in the 5f bands of plutonium, so the real states at the Fermi level may be quite different.", "r²SCAN can give a metal moments that are too large, or that the real one lacks, and can choose the wrong order."], "caution": "Some of these results are doubtful; see the notes after them.", "values": {"magnetic_order": "antiferromagnetic", "kind_of_order_is_decided_in_this_method": true, "net_moment_μB_per_formula_unit": 0.0, "site_moments_μB": {"Pu": [5.24, -5.24], "Ir": [0.12, -0.12]}, "with_spin_orbit": {"sizes_of_spin_moments_μB": {"Pu": 5.01}}, "without_it_on_the_same_k_points": {"sizes_of_spin_moments_μB": {"Pu": 5.24}}, "list_of_orders": [{"order": "the ground state's order (spins opposed in all of the Pu–Pu pairs at 4.68 Å and none at 7.47 Å)", "energy_meV_per_magnetic_atom": -60}, {"order": "spins opposed in all of the Pu–Pu pairs at 4.68 Å and all at 7.47 Å", "energy_meV_per_magnetic_atom": -55}, {"order": "spins opposed in half of the Pu–Pu pairs at 4.68 Å and none at 7.47 Å", "energy_meV_per_magnetic_atom": -31}, {"order": "spins opposed in half of the Pu–Pu pairs at 4.68 Å and all at 7.47 Å", "energy_meV_per_magnetic_atom": -13.8}, {"order": "parallel spins", "energy_meV_per_magnetic_atom": 0}]}, "structure": {"cell": {"a": 4.656, "c": 7.494}, "sites": [["Pu", "1a", 0, 0, 0], ["Ir", "1b", 0, 0, 0.5], ["In", "1c", 0.5, 0.5, 0], ["In", "4i", 0, 0.5, 0.3018]], "relaxed_in": "r²SCAN", "starting_structure": "a calculated one from the Alexandria database"}, "ground_state": {"method": "r²SCAN", "program": "dft", "energy_above_hull_meV_per_atom": 0}, "notes_on_the_results": {"notes": ["By their coarse meshes of k-points, the list's energies can be several meV off.", "Spins are opposed in all of the Pu–Pu pairs at 4.66 Å and in none at 6.58 Å. The spins form alternating (110) layers, 3.3 Å apart.", "This is the lowest state found from six collinear starts. The list's distances and energies, per Pu, are from rougher runs with fewer k-points, on the structure relaxed from parallel spins. With the two compared states relaxed and with the full k-points, this state lies 64 meV per Pu below parallel spins. The list leaves out further states, from +42 up.", "Spin–orbit coupling takes the ground state's density of states at the Fermi level from 0.52 to 0.69 per eV per atom. So large a change may come from a sharp peak, and is then unreliable."]}}